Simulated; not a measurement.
{"formula": "Mg5CrS6", "space_group": "C2/m", "property": "relaxed structure and formation energy", "method": {"name": "r²SCAN", "program": "dft", "known_error": "On compounds other than oxides and halides in our tests, it missed measured formation enthalpies by 0.06 eV per atom and volumes by 1.6% on average. Its competing phases and elements may have used one too. Put on one zero, their energies agreed within 0.13 meV per atom in nine of ten, but about one magnetic run in fifty ended in another state."}, "notes": ["A learned potential took the relaxation's first steps, and DFT finished it. No distortion of lower symmetry was looked for, except any that an order of spins or orbitals brings, so the crystal may be unstable against one.", "The hull is built from a list of measured and predicted phases of these elements, in the same method. Most of those were relaxed by a learned potential and then loosely by DFT, which in a few left the potential's cell as it was.", "In our tests the cohesive energies of 22 transition metals missed by 0.4 eV per atom on average, and a compound carries its elements' errors in proportion.", "A label such as Mg1 counts that element's sites, in the structure's order.", "The formation energy is relative to hcp Mg, antiferromagnetic bcc Cr and orthorhombic S₈.", "Our list of phases has no other structure of this formula, so none was compared.", "Its gap is called direct or indirect in the zone of the magnetic cell, which is twice as large as the crystal's primitive cell and folds its bands.", "r²SCAN can choose the wrong magnetic order, or give one to a crystal that really has none.", "r²SCAN puts the magnetic metals Cr, Fe and Co too low in energy beside many of their compounds, so this crystal's energy above the hull may be too high."], "caution": "Some of these results are doubtful; see the notes after them.", "structure": {"cell": {"a": 6.326, "b": 11.064, "c": 6.323, "beta": 108.52}, "sites": [["Mg", "2a", 0, 0, 0], ["Mg", "4g", 0, 0.333, 0], ["Mg", "4h", 0, 0.1685, 0.5], ["Cr", "2d", 0, 0.5, 0.5], ["S", "4i", 0.2589, 0, 0.7412], ["S", "8j", 0.2544, 0.3337, 0.7524]], "relaxed_in": "r²SCAN", "before_relaxation": {"source": "a calculated one from the Alexandria database", "space_group": "C2/m", "cell": {"a": 6.37, "b": 11.051, "c": 6.369, "beta": 109.42}, "sites": [["Mg", "2a", 0, 0, 0], ["Mg", "4g", 0, 0.3341, 0], ["Mg", "4h", 0, 0.1672, 0.5], ["Cr", "2d", 0, 0.5, 0.5], ["S", "4i", 0.2541, 0, 0.7449], ["S", "8j", 0.2487, 0.3355, 0.7488]]}}, "values": {"formation_energy_eV_per_atom": -1.512, "energy_above_hull_meV_per_atom": 34, "cohesive_energy_eV_per_atom": 3.99, "band_gap_eV": 0.47, "gap_is_direct": false, "least_direct_gap_eV": 0.57, "density_g_per_cm3": 2.9, "volume_Å3_per_atom": 17.49, "magnetic_order": "antiferromagnetic", "kind_of_order_is_decided_in_this_method": true, "net_moment_μB_per_formula_unit": 0.0, "dimensions_of_bonding": 3, "is_polar": false, "nearest_neighbours_Å": {"Cr–S": 2.48, "Mg–S": 2.56}, "neighbours": {"Mg1": "6 S (4 at 2.59 and 2 at 2.66 Å) [MgS₆ octahedron]", "Mg2": "6 S (2 at 2.58, 2 at 2.59 and 2 at 2.61 Å) [MgS₆ octahedron]", "Mg3": "6 S (2 at 2.56, 2 at 2.62 and 2 at 2.63 Å) [MgS₆ octahedron]", "Cr": "6 S (2 at 2.48 and 4 at 2.63 Å) [CrS₆ octahedron]", "S1": "1 Cr at 2.48 Å and 5 Mg (2 at 2.61, 2 at 2.63 and 1 at 2.66 Å)", "S2": "5 Mg at 2.56 to 2.62 Å and 1 Cr at 2.63 Å"}, "shortest_distances_of_other_pairs_Å": {"Mg–Mg": 3.64, "Mg–Cr": 3.66}, "lowest_mixture_of_other_formulas": [{"formula": "MgS", "space_group": "Fm-3m", "share_of_atoms": 0.778, "formation_energy_eV_per_atom": -1.677, "structure_is_from": "the Materials Project"}, {"formula": "MgCr2S4", "space_group": "Fd-3m", "share_of_atoms": 0.194, "formation_energy_eV_per_atom": -1.248, "structure_is_from": "the Materials Project"}, {"formula": "Cr", "share_of_atoms": 0.028}], "energy_above_that_mixture_meV_per_atom": 34}, "notes_on_the_results": {"notes": ["Through their 6 S, Mg1 and Mg2 each share edges with 10 Mg and 2 Cr, and corners with 4 Mg (Mg–S–Mg 176 to 179°) and 2 Cr. Through its 6 S, Mg3 shares edges with 9 Mg and 3 Cr, and corners with 6 Mg (Mg–S–Mg 176 to 179°). Through its 6 S, Cr shares edges with 12 Mg, and corners with 6 Mg.", "Without a U, the gap in r²SCAN of a compound with moments on an open d shell can be several times too narrow."]}, "run_times": {"relaxation_and_ground_state": ["The learned potential PET-OMat, first guess at the structure, which DFT may not use (12 atoms): 9 s on 4 vCPUs (AMD EPYC).", "r²SCAN single point (12 atoms, 60 k-points, spin-polarised): 19 s on 4 vCPUs (AMD EPYC).", "r²SCAN single point, 11 runs (spin-polarised): from 8 s (12 atoms, 240 k-points, light settings) to 24 s (24 atoms, 256 k-points) on 16 vCPUs (AMD EPYC), summing to 2.7 min.", "r²SCAN relaxation (12 atoms, 192 k-points, spin-polarised, 5 steps): 20 s on 16 vCPUs (AMD EPYC).", "r²SCAN single point with band energies, 3 runs (24 atoms, 256 k-points, spin-polarised): from 26 s (bands at 10 k-points) to 47 s (bands at 112 k-points) on 16 vCPUs (AMD EPYC), summing to 1.8 min.", "Together these used 80 vCPU-minutes."]}}